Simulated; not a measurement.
{"formula": "NbFeCoAl", "space_group": "F-43m", "property": "altermagnetism and spin splitting", "method": {"name": "r²SCAN", "program": "dft", "known_error": "Its classing of a given order agreed with a second analysis for all 137 antiferromagnets in our tests, so it is as sure as the calculated order and structure."}, "notes": ["The remaining notes are on the crystal's structure and ground state.", "r²SCAN puts the magnetic metals Cr, Fe and Co too low in energy beside many of their compounds, so one that has been made can seem unstable, most of all where that element is among its competing phases.", "r²SCAN can give a metal moments that are too large, or that the real one lacks, and can choose the wrong order."], "caution": "The crystal's structure or ground state is in some doubt; see the notes after the results.", "structure": {"cell": {"a": 5.952}, "sites": [["Nb", "4a", 0, 0, 0], ["Fe", "4c", 0.25, 0.25, 0.25], ["Co", "4d", 0.75, 0.75, 0.75], ["Al", "4b", 0.5, 0.5, 0.5]], "relaxed_in": "r²SCAN", "starting_structure": "a calculated one from the Open Quantum Materials Database"}, "values": {"is_altermagnet": false, "largest_spin_moment_within_a_sphere_μB": 1.55}, "ground_state": {"method": "r²SCAN", "program": "dft", "energy_above_hull_meV_per_atom": 14, "magnetic_order": "antiferromagnetic"}, "notes_on_the_results": {"notes": ["In the calculated order, spins are opposed in 1/3 of the Co–Fe pairs at 2.98 Å and in 2/3 of the Co–Co pairs at 4.21 Å. The real crystal's pattern can be another.", "It isn't an altermagnet, since a translation takes one spin's atoms to the other's, which makes the two spins' bands the same at every k-point. None of the orders that were searched is one.", "The remaining notes are on the crystal's structure and ground state.", "In its magnetic order, a distortion strains the crystal by up to 2.2%, which is averaged out in the structure that is given."]}}